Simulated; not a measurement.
{"formula": "GdPuBr6", "space_group": "C2", "property": "Mössbauer parameters", "of": {"nucleus": "155Gd"}, "method": {"name": "r²SCAN+rVV10", "program": "dft", "known_error": "In our tests its isomer shifts missed 17 measured ones by 0.02 mm/s on average, of a range of 0.7."}, "notes": ["The parameters are for atoms at rest. Velocities are for the γ ray of 86.5 keV. The coupling is eQVzz, for the ground level's tabulated quadrupole moment Q of +1270 mb (Stone, IAEA, INDC(NDS)-0833, 2021).", "The isomer shift is against a source in SmPd₃, from the density at the nucleus by a straight line that is fitted to the measured shifts of 17 sites. Thirteen of those sites are in closely related silicides, and none is in an oxide. In our tests on three metals, Vzz was 0.4 to 1.6 times the measured one.", "Spin–orbit coupling is left out, which can move the gradients at and beside Gd and Pu. In our tests it moved some heavy elements' by next to nothing, and Bi's in Bi₂Se₃ by over half.", "The gradients are those of the magnetic state, whose order, uneven filling of the orbitals or slight distortion can give a site a gradient or an asymmetry that the structure's symmetry forbids.", "The remaining notes are on the crystal's structure and ground state.", "A partly filled 5f shell has several states in r²SCAN, and a calculation can end in one that is up to 0.1 eV per atom above the lowest, with another gap and another ranking of the magnetic orders.", "r²SCAN puts the filled 5f levels of plutonium too high and the empty ones too low, so the real gap may be much wider than r²SCAN's, as it was by 1.5 to 2 eV in our tests of three dioxides.", "With spin–orbit coupling a gap in r²SCAN+rVV10 is usually too narrow, so it needn't be nearer the real one than the gap without.", "r²SCAN+rVV10 can choose the wrong magnetic order, or give one to a crystal that really has none."], "caution": "The crystal's structure or ground state is in some doubt; see the notes after the results.", "structure": {"cell": {"a": 7.292, "b": 12.52, "c": 6.753, "beta": 111.08}, "sites": [["Gd", "2a", 0, 0, 0], ["Pu", "2a", 0, 0.6673, 0], ["Br", "4c", 0.2346, 0.8355, 0.2556], ["Br", "4c", 0.24, 0.005, 0.7519], ["Br", "4c", 0.2476, 0.6583, 0.7491]], "relaxed_in": "r²SCAN+rVV10", "starting_structure": "a calculated one from the Open Quantum Materials Database"}, "values": {"sites": {"Gd": {"isomer_shift_mm_per_s": 0.53, "quadrupole_coupling_mm_per_s": 1.08, "Vzz_1e21_V_per_m2": 2.46, "asymmetry": 0.13, "Vzz_axis": "at 57° to its shortest bond (to Br)"}}}, "ground_state": {"method": "r²SCAN+rVV10", "program": "dft", "energy_above_hull_meV_per_atom": 40, "magnetic_order": "ferrimagnetic", "kind_of_order_is_decided_in_this_method": false}, "notes_on_the_results": {"notes": ["No hyperfine field is given, since in our tests at Eu and Gd its contact part was 3 to 8 times the whole measured field.", "The remaining notes are on the crystal's structure and ground state.", "The ground state's moments on plutonium are the spins alone, without the orbital moments that spin–orbit coupling brings. The real moments on plutonium, and their order, may be quite different, or they may vanish.", "The magnetic order is undecided, since the lowest states are too close to rank with confidence."]}, "run_times": {"this_property": ["r²SCAN+rVV10 single point with electric field gradients (8 atoms, 160 k-points, spin-polarised): 2.3 min on 16 vCPUs (Intel Xeon)."]}}